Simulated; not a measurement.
{"formula": "TlCaBiCl6", "space_group": "P-31c", "property": "orbital make-up of the electronic states", "method": {"name": "r²SCAN+rVV10, with Löwdin's projections of the states", "program": "our DFT code", "known_error": "In our tests on 61 crystals, our DFT code and VASP agreed within 0.05 eV on a centre and 1 point on a share nine times in ten, but another choice of orbitals often changes a share by 10 to 60% of itself, and typically moves a centre by 0.1 eV, or by 0.3 for an early metal's d and 0.7 for a metal's p."}, "notes": ["Our DFT code projects the states on free atoms' orbitals, made orthogonal by Löwdin's method, and our own script averages over energy, so counts and shares are approximate.", "A shell's centre is the mean energy of the middle 80% of its filled states, over all its element's atoms, and its marks are the means around their 10% and 90% points. Its count includes its share of the bonds, so a formally empty shell has one too.", "Energies are from the valence-band top, and states are counted down to −17 eV. A shell may have gaps between its marks, so its centre is a mean and needn't be a level. Weight in a distant band can pull a mark far out, and the centre too.", "The shares of the highest filled and the lowest empty state are means over any states that are degenerate with them. Those within 0.3 eV can differ, since a flatter band nearby can outweigh that state.", "The rest of the states lies in shells that aren't named, such as most elements' outer s, or in no orbital, as between the atoms. Most metals' empty p shells aren't projected on, so their neighbours' counts and shares take in part of that weight.", "The empty d shell of Ca is projected on for the shares, and not for the counts.", "The d shell of Ca is wide enough to take in part of the neighbours' states, so its weight in the filled states can be too high.", "These states are calculated without spin–orbit coupling, which would split Bi 6p and Tl 6p.", "The remaining notes are on the crystal's structure and ground state.", "Without spin–orbit coupling, the gap in r²SCAN+rVV10 of a compound of Pb, Bi or Po can be far wider than the real one, as it is in PbTe and Bi₂Te₃.", "With spin–orbit coupling a gap in r²SCAN+rVV10 is usually too narrow, so it needn't be nearer the real one than the gap without."], "values": {"filled_shells": {"Tl 6s": {"electrons_per_atom": 2.0, "centre_eV": -2.86, "lower_mark_eV": -4.4, "upper_mark_eV": -0.4}, "Tl 6p": {"electrons_per_atom": 0.7, "centre_eV": null, "lower_mark_eV": null, "upper_mark_eV": -1.7}, "Bi 6s": {"electrons_per_atom": 2.0, "centre_eV": -9.15, "lower_mark_eV": -13.1, "upper_mark_eV": -1.8}, "Bi 6p": {"electrons_per_atom": 1.8, "centre_eV": null, "lower_mark_eV": null, "upper_mark_eV": -3.1}, "Cl 3p": {"electrons_per_atom": 5.6, "centre_eV": -2.03, "lower_mark_eV": -3.5, "upper_mark_eV": -1.1}}, "shares_within_0.3_eV_of_the_valence_band_top_percent": {"Cl 3p": 66, "Tl 6s": 23, "Bi 6s": 8, "Ca 3d": 2, "Bi 6p": 1, "the rest": 1}, "shares_within_0.3_eV_of_the_conduction_band_bottom_percent": {"Bi 6p": 55, "Cl 3p": 18, "Tl 6p": 15, "Ca 3d": 1, "the rest": 11}, "shares_of_the_highest_filled_state_percent": {"Cl 3p": 67, "Tl 6s": 21, "Bi 6s": 10, "Ca 3d": 1, "the rest": 1}, "shares_of_the_lowest_empty_state_percent": {"Bi 6p": 51, "Tl 6p": 20, "Cl 3p": 16, "Ca 3d": 1, "the rest": 13}}, "structure": {"cell": {"a": 7.118, "c": 13.081}, "sites": [["Tl", "2b", 0, 0, 0], ["Ca", "2c", "1/3", "2/3", 0.25], ["Bi", "2d", "2/3", "1/3", 0.25], ["Cl", "12i", 0.0012, 0.3726, 0.6321]], "relaxed_in": "r²SCAN+rVV10", "starting_structure": "a calculated one from the Alexandria database"}, "ground_state": {"method": "r²SCAN+rVV10", "program": "our DFT code", "energy_above_hull_meV_per_atom": 33, "magnetic_order": "none"}, "notes_on_the_results": {"notes": ["Part of Tl 6p lies far down, among the s bands, which pull its lower mark down to −14.5 eV, and can pull its centre too, which comes out at −5.09 eV, so neither is given as a value.", "Part of Bi 6p lies far down, among the s bands, which pull its lower mark down to −14.3 eV, and can pull its centre too, which comes out at −4.85 eV, so neither is given as a value."]}, "run_times": {"this_property": ["Our DFT code, r²SCAN+rVV10 single point with density of states, 2 runs (18 atoms, 48 k-points, 405-point k-mesh for the density of states): 21 to 39 s each on 16 vCPUs (Intel Xeon).", "Of these, the runs added for the analysis of the shells (methods run: r²SCAN+rVV10) used 5.6 vCPU-minutes.", "Of these, the runs added for the analysis of the band edges (methods run: r²SCAN+rVV10) used 10 vCPU-minutes.", "A calculation may also rest on runs that weren't added for it."]}}